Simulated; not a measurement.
{"film": "hydrogenated amorphous silicon carbide (SiC:H) with 42% H", "guest": "Pb", "charge": "0", "method": "Plane-wave PAW DFT in our DFT code, at Γ, in fixed periodic cells with one added atom of the guest. Many starts were proposed by a learned potential, and r²SCAN found every structure here, with a cutoff of 330 eV, coarse grids and a held total spin. Energies are single points at those structures, with a free spin and the program's search for lower electronic states, in r²SCAN, r²SCAN+rVV10 and PBEsol at 570 eV, and in HSE06 and DD-PBE0 at 510 eV. (The cutoffs are smooth, and the program's warnings quote their upper ends, 10% higher.) Another method may prefer another site, spin or path than r²SCAN's. DD-PBE0 is PBE0 with 1/ε∞ of exact exchange, here 0.24. A full shell with a wide gap was tested for a magnetic state only in r²SCAN. There is no spin–orbit coupling, and no thermal or zero-point term. A cell's highest filled and lowest empty Kohn–Sham levels are given where they lie at the guest, shifted for its images, which can put them outside the gap.", "cells": "The film is modelled by 5 periodic cells, with no surface, which were chosen from 12 for a low energy and a wide gap. Each was built from chosen groups, with no dangling bond, by Wooten, Winer and Weaire's bond switching on our own rough springs, at a chosen 1.95 g/cm³, so its chemistry is assumed, and a deposited film has more defects. The learned potential PET-MAD-S 1.6 then relaxed each, with or without a brief anneal, and kept whichever of 70 or more local disturbances lowered it, and r²SCAN+rVV10 relaxed it to zero stress. This record uses 3 of them.", "check_against_measurements": "This film and charge haven't been checked. In the method's main check, which it missed, singly charged ions' barriers in SiO₂ and As₂Se₃ were about a quarter too low. Six looser comparisons were from 56% too low to 31% too high, and four disputed or doubtful measurements were missed by factors of 2 to 9.", "known_errors": "Cells' barriers scatter by a median 21% of their mean. A missed chain leaves a barrier too high, and a missed site too low. Searched twice as hard from another seed, 11 barriers under 2.8 eV moved by a mean of 7% (37% at worst). Higher ones are usually too high: 11 moved by a mean of 12% (39% at worst), mostly downwards. The RPA, at r²SCAN's structures, differed from 113 full shells' barriers by a mean of 4%, and VASP's r²SCAN from 14 barriers by 1%. In cells four times as large, 9 barriers at charge +1 moved by a mean of 1.4%, and 3 other saddles weren't found again. Real films have rarer and deeper traps, and other defects, than a few small cells do.", "film_alone": {"atoms_in_a_cell": {"Si": 40, "C": 44, "H": 60}, "density_g_per_cm3": 1.98, "r²SCAN_permittivity_at_Γ_as_a_median_of_three_cells": {"static": 5.76, "optical": 4.25}, "gap_at_Γ_eV": {"r²SCAN": 3.09, "r²SCAN+rVV10": 3.06, "PBEsol": 2.67, "HSE06": 3.7, "DD-PBE0": 4.37}}, "definitions": "A cell's barrier is the highest top on the lowest chain of hops found that takes the guest from its lowest site to a site at least 10 Å away, and counts from the lowest site. The search, in r²SCAN, pulled the guest from the low sites in many directions, ran elastic bands between some of them, converged the saddles that mattered, and relaxed to both sides of each. The other methods were run only at the first site and r²SCAN's one or two highest tops, so they can miss their own highest. It's that atom's own barrier, with no field and no other defect. The charge is the whole cell's, and the barrier has no correction for its images. The film's strain energy is that of its atoms as they stand, with the guest taken away, over the untouched film. Its lasting change compares the last site with the first, each emptied and relaxed. Two of the film's atoms count as bonded up to 0.33 Å over their covalent radii's sum, unless both are Si, Ge, B or P and they share two or more N, O or C neighbours. A bond is listed as broken or made only if their distance also changes by over 0.5 Å, and a metal's contacts with metals, Si or Ge aren't listed.", "this_charge's_mean_energy_over_the_stablest_at_mid-gap_eV": {"r²SCAN": 0.0, "HSE06": 0.0}, "mean_barrier_eV": {"r²SCAN": 2.62, "r²SCAN+rVV10": 2.61, "PBEsol": 2.44, "HSE06": 2.7, "DD-PBE0": 2.7}, "methods_spread_percent_of_r²SCAN's": 10, "methods_agree_on_the_cells'_order": true, "rates": {"about": "log₁₀ of the rate a second of such a move, from each method's mean barrier, with an assumed prefactor of 10¹³ a second, no field, and the film and the charge unchanged. An error of 0.2 eV is 1.5 powers of ten at 400 °C.", "100 °C": {"r²SCAN": -22.4, "r²SCAN+rVV10": -22.3, "PBEsol": -20.0, "HSE06": -23.5, "DD-PBE0": -23.5, "r²SCAN's_slowest_and_fastest_cells": [-26.9, -14.1]}, "400 °C": {"r²SCAN": -6.6, "r²SCAN+rVV10": -6.5, "PBEsol": -5.3, "HSE06": -7.2, "DD-PBE0": -7.2, "r²SCAN's_slowest_and_fastest_cells": [-9.1, -2.0]}}, "by_cell": {"cell 1": {"search": "9 paths that a learned potential proposed, 281 pulls (48 of them drawing together atoms of the film that had lost a bond) and 10 bands met 114 sites and 34 converged saddles, in 15,226 force calls, of which the last 7,073 gained little or nothing.", "barrier_eV": {"r²SCAN": 2.91, "r²SCAN+rVV10": 2.91, "PBEsol": 2.52, "HSE06": 2.84, "DD-PBE0": 2.84}, "r²SCAN": {"lowest_site": {"film's_bonds_changed": {"broken": {"C–H": 1}}, "neighbours_Å": "H 1.84, H 2.29, C 2.48", "cell's_moment_μB": 0, "lowest_empty_level": {"over_the_film's_valence_edge_eV": 2.47, "share_on_the_guest": 0.36}, "film's_strain_energy_eV": 4.12, "atoms_within_3.6_Å_of_the_guest_xyz": "H -1.50 -0.79 0.72; H 0.30 -2.25 0.26; C 1.13 -0.51 2.14; H -2.50 1.19 -0.14; H -1.69 -0.74 -2.16; Si 0.52 -2.25 1.80; H 0.76 0.18 -2.87; H -1.82 0.62 2.32; H 0.96 2.27 -1.90; H -1.07 2.19 2.06; H 2.82 0.87 -1.28; H 2.61 1.93 0.12; Si 2.91 -0.04 1.60; C -1.23 1.40 2.80; H 3.25 -0.90 0.45; H 0.89 2.97 1.49; Si 0.39 0.66 3.42; C -2.79 -0.73 -2.13"}, "highest_top": {"distance_from_the_lowest_site_Å": 7.4, "film's_bonds_changed_since_then": {"made": {"C–H": 1}}, "neighbours_Å": "H 2.28, H 2.29, Si 2.57", "cell's_moment_μB": 0, "film's_strain_energy_eV": 1.91, "atoms_within_3.6_Å_of_the_guest_xyz": "H 0.79 -1.38 1.63; H -2.28 0.16 0.07; H 2.07 1.30 -0.15; H 2.02 -1.22 -0.70; Si -0.98 0.11 -2.38; H -1.23 -0.74 2.17; H -1.03 -1.38 -2.01; C -2.40 0.72 -0.88; C 1.66 2.16 -0.70; H -1.03 2.16 1.62; C 2.00 -1.84 -1.61; Si 0.78 1.94 -2.39; H 1.15 -2.52 -1.56; C 1.44 -1.66 2.46; C -1.05 3.02 0.92; Si -2.04 2.57 -0.66; H 1.02 0.91 3.14; C 0.69 0.38 -3.41; Si 0.71 3.43 0.35; C -2.01 -0.57 2.93"}, "hops": [{"top_eV": 1.67, "neighbours_at_the_top_Å": "H 1.93, H 2.15", "next_site_eV": 0.73, "neighbours_there_Å": "H 2.15, H 2.35", "guest_moves_Å": 1.6, "film's_largest_move_Å": 2.3}, {"top_eV": 1.69, "neighbours_at_the_top_Å": "H 1.98", "next_site_eV": 0.73, "neighbours_there_Å": "H 1.86, Si 2.69", "guest_moves_Å": 1.7, "film's_largest_move_Å": 1.9}, {"top_eV": 2.09, "neighbours_at_the_top_Å": "H 1.81, H 2.15, H 2.27", "next_site_eV": 0.71, "neighbours_there_Å": "H 1.86, H 2.26, Si 2.80", "guest_moves_Å": 0.2, "film's_largest_move_Å": 3.8, "lesser_sites_passed": 1}, {"top_eV": 2.67, "neighbours_at_the_top_Å": "H 1.85, H 2.15, H 2.17, Si 2.47, C 2.62", "next_site_eV": 2.05, "neighbours_there_Å": "H 1.84, C 2.45, Si 2.68", "guest_moves_Å": 3.7, "film's_largest_move_Å": 4.4}, {"top_eV": 2.39, "neighbours_at_the_top_Å": "H 1.92, C 2.58", "next_site_eV": 0.79, "neighbours_there_Å": "H 2.21", "guest_moves_Å": 1.2, "film's_largest_move_Å": 2.2}, {"top_eV": 2.91, "neighbours_at_the_top_Å": "H 2.28, H 2.29, Si 2.57", "next_site_eV": 0.71, "neighbours_there_Å": "H 1.82, H 2.33, Si 2.62", "guest_moves_Å": 7.4, "film's_largest_move_Å": 1.8, "lesser_sites_passed": 4}], "film's_bonds_changed_at_the_end": {"broken": {"Si–H": 1}, "made": {"C–H": 1}}, "lasting_change_in_the_film_eV": 0.0}}, "cell 2": {"search": "7 paths that a learned potential proposed, 394 pulls (24 of them drawing together atoms of the film that had lost a bond) and 38 bands met 156 sites and 33 converged saddles, in 18,550 force calls, of which the last 7,654 gained little or nothing.", "barrier_eV": {"r²SCAN": 2.95, "r²SCAN+rVV10": 2.92, "PBEsol": 2.88, "HSE06": 3.14, "DD-PBE0": 3.15}, "r²SCAN": {"lowest_site": {"film's_bonds_changed": {"broken": {"Si–C": 1}}, "neighbours_Å": "C 2.29, Si 2.67, Si 2.96", "cell's_moment_μB": 0, "film's_strain_energy_eV": 2.81, "atoms_within_3.6_Å_of_the_guest_xyz": "C -0.09 -0.31 -2.27; H 1.45 -1.78 -0.60; H -2.23 -1.00 0.01; H -1.85 1.18 -1.08; H 1.35 -0.93 2.02; Si 2.56 0.55 0.50; H -0.60 -2.46 0.85; H -1.13 -0.55 -2.46; H -0.04 2.64 -0.84; H 0.19 2.51 1.20; H 0.55 -1.12 -2.63; Si -1.96 0.12 2.22; Si 0.38 1.33 -2.98; C -0.38 0.76 3.23; C 0.46 2.80 -1.79; Si 0.79 2.13 2.53; Si -1.41 -2.29 2.11; C 2.13 -2.62 -0.71; Si -2.63 2.24 -0.40; C -3.27 -1.32 -0.11; Si 0.73 -0.78 3.36"}, "highest_top": {"distance_from_the_lowest_site_Å": 3.4, "film's_bonds_changed_since_then": "none", "neighbours_Å": "H 2.19, H 2.37", "cell's_moment_μB": 0.0, "guest's_Hirshfeld_moment_μB": 0.37, "film's_strain_energy_eV": 2.07, "atoms_within_3.6_Å_of_the_guest_xyz": "H -2.03 -0.29 -0.77; H 2.18 -0.39 -0.84; H 1.55 1.59 1.07; C 0.64 2.15 1.24; H -0.04 1.74 1.98; H 1.39 0.20 2.26; H -0.93 -1.78 -1.82; H 1.38 -2.48 -0.65; C 2.14 -0.52 1.94; H 1.67 -1.49 1.90; C -2.95 -0.77 -0.42; H 0.42 -1.22 -2.81; H -1.20 -1.81 2.26; Si 3.12 -0.34 0.36; C -0.65 -1.45 -2.82; H -1.87 1.78 -1.96; H -0.29 1.87 -2.65; H -0.68 -0.25 3.28; Si 0.39 3.46 -0.02; H -2.26 1.21 2.46"}, "hops": [{"top_eV": 2.92, "neighbours_at_the_top_Å": "C 2.24, H 2.36", "next_site_eV": 2.17, "neighbours_there_Å": "C 2.25, H 2.27, H 2.33", "guest_moves_Å": 3.4, "film's_largest_move_Å": 2.1}, {"top_eV": 2.95, "neighbours_at_the_top_Å": "H 2.19, H 2.37", "next_site_eV": 1.5, "neighbours_there_Å": "H 1.83, H 2.35, Si 2.60", "guest_moves_Å": 2.2, "film's_largest_move_Å": 2.7, "lesser_sites_passed": 2}, {"top_eV": 2.76, "top_is": "the highest point of a pull or a band, as no saddle converged", "neighbours_at_the_top_Å": "H 1.81, H 2.22, H 2.24, Si 2.77", "next_site_eV": 1.89, "neighbours_there_Å": "H 1.88, H 2.14, H 2.29, Si 2.81", "guest_moves_Å": 2.2, "film's_largest_move_Å": 3.0}, {"top_eV": 2.91, "neighbours_at_the_top_Å": "H 2.03, H 2.08", "next_site_eV": 1.48, "neighbours_there_Å": "H 1.87, H 2.17, Si 2.65", "guest_moves_Å": 1.6, "film's_largest_move_Å": 2.9}, {"top_eV": 2.41, "neighbours_at_the_top_Å": "H 1.89, H 2.04, H 2.21", "next_site_eV": 0.65, "neighbours_there_Å": "H 2.25, C 2.37, C 2.43", "guest_moves_Å": 2.3, "film's_largest_move_Å": 4.8, "lesser_sites_passed": 5}, {"top_eV": 2.62, "neighbours_at_the_top_Å": "H 2.05, H 2.31, C 2.38, C 2.78", "next_site_eV": 1.99, "neighbours_there_Å": "H 1.97, H 2.31, C 2.40, C 2.63", "guest_moves_Å": 1.7, "film's_largest_move_Å": 2.8}], "film's_bonds_changed_at_the_end": {"broken": {"Si–C": 2, "C–H": 1}, "made": {"Si–C": 2, "Si–H": 1}}, "lasting_change_in_the_film_eV": 1.06}}, "cell 3": {"search": "9 paths that a learned potential proposed, 185 pulls (24 of them drawing together atoms of the film that had lost a bond) and 9 bands met 103 sites and 29 converged saddles, in 10,676 force calls, of which the last 3,695 gained little or nothing.", "barrier_eV": {"r²SCAN": 2.01, "r²SCAN+rVV10": 2.01, "PBEsol": 1.91, "HSE06": 2.12, "DD-PBE0": 2.12}, "r²SCAN": {"lowest_site": {"film's_bonds_changed": {"broken": {"Si–H": 1}}, "neighbours_Å": "H 1.85, H 2.19, Si 2.77", "cell's_moment_μB": 0, "lowest_empty_level": {"over_the_film's_valence_edge_eV": 2.31, "share_on_the_guest": 0.32}, "film's_strain_energy_eV": 3.89, "atoms_within_3.6_Å_of_the_guest_xyz": "H 0.64 -0.29 -1.71; H 2.08 0.56 0.37; Si 0.77 -2.56 0.70; H -1.98 1.50 1.42; H -1.59 -1.92 -1.49; H -2.31 -1.84 0.62; H -0.60 -0.32 3.14; H 1.33 2.96 0.41; H 2.20 -2.22 -1.17; H -0.14 3.25 -0.92; H 0.62 -2.07 -2.64; H 0.34 2.51 -2.38; Si 3.12 1.56 -0.17; C -2.74 1.06 2.07"}, "highest_top": {"distance_from_the_lowest_site_Å": 2.3, "film's_bonds_changed_since_then": {"broken": {"C–H": 1}, "made": {"Si–H": 1}}, "neighbours_Å": "H 2.05, H 2.13, H 2.30, H 2.34", "cell's_moment_μB": 0, "lowest_empty_level": {"over_the_film's_valence_edge_eV": 2.02, "share_on_the_guest": 0.34}, "film's_strain_energy_eV": 2.69, "atoms_within_3.6_Å_of_the_guest_xyz": "H 0.76 -1.10 1.56; H -1.56 -1.04 1.02; H -0.48 -1.81 -1.34; H 1.25 -0.11 -1.98; H 0.51 2.32 -1.74; H 2.08 0.90 1.93; H -2.79 0.78 -0.78; H -1.69 1.82 1.96; Si -2.83 -0.30 1.44; Si 2.30 0.92 -2.36; Si -0.02 -3.29 -1.30; C -2.23 1.08 2.56; H -0.58 -3.37 1.01"}, "hops": [{"top_eV": 1.07, "neighbours_at_the_top_Å": "H 1.97, H 2.13, H 2.36", "next_site_eV": 0.18, "neighbours_there_Å": "H 1.85, H 2.17, Si 2.65", "guest_moves_Å": 1.6, "film's_largest_move_Å": 2.6, "lesser_sites_passed": 1}, {"top_eV": 2.01, "neighbours_at_the_top_Å": "H 2.05, H 2.13, H 2.30, H 2.34", "next_site_eV": 1.59, "neighbours_there_Å": "H 1.84, H 2.08, H 2.15", "guest_moves_Å": 0.8, "film's_largest_move_Å": 2.6}, {"top_eV": 2.0, "neighbours_at_the_top_Å": "H 1.78, H 2.24, H 2.33", "next_site_eV": 0.49, "neighbours_there_Å": "H 1.86, H 2.16, C 2.46", "guest_moves_Å": 3.3, "film's_largest_move_Å": 1.3}, {"top_eV": 2.0, "neighbours_at_the_top_Å": "H 1.82, H 1.97", "next_site_eV": 1.56, "neighbours_there_Å": "H 1.82, H 2.03, H 2.36", "guest_moves_Å": 4.2, "film's_largest_move_Å": 5.2, "lesser_sites_passed": 1}, {"top_eV": 1.77, "neighbours_at_the_top_Å": "H 1.83, H 2.30", "next_site_eV": 1.53, "neighbours_there_Å": "H 1.83, H 2.09, H 2.20", "guest_moves_Å": 2.6, "film's_largest_move_Å": 2.1}], "film's_bonds_changed_at_the_end": {"broken": {"C–H": 1}, "made": {"Si–H": 1}}, "lasting_change_in_the_film_eV": 2.7}}}, "doubts": ["Some of these results are doubtful; see the notes after them."], "notes_on_the_results": {"doubts": ["At the highest top in cell 2, in r²SCAN, r²SCAN+rVV10, PBEsol and HSE06, an electron lies in the film, away from the guest.", "At the highest top in cell 2, the state in r²SCAN, r²SCAN+rVV10, HSE06 and DD-PBE0 has opposite spins on different atoms, but the structure was found without spin.", "In cell 2 the guest leaves the film damaged, so a lower way probably exists, which may be a collective one.", "In cell 3 the guest leaves the film damaged, so a lower way probably exists, which may be a collective one."]}, "run_times": ["further relaxations at one charge, in r²SCAN at the searches' cutoff, in our DFT code, 3 runs (145 atoms): 71 to 74 s each on one H100.", "a stretch of the search for hops, in r²SCAN at the searches' cutoff, in our DFT code, 6 runs (145 atoms): 301 to 1,572 s each on one H100.", "searches for saddles and their ends with a learned potential, and not DFT, 6 runs (145 atoms): 130 to 382 s each on one shared H100.", "saddles from proposed paths, in r²SCAN at the searches' cutoff, in our DFT code, 3 runs (145 atoms): 136 to 219 s each on one H100.", "single points in r²SCAN, with the search for lower states, in our DFT code, 11 runs (144 to 145 atoms): 55 to 1,143 s each on 8 vCPUs (AMD EPYC 9755).", "single points in r²SCAN, then r²SCAN+rVV10, then PBEsol, with the search for lower states, in our DFT code, 8 runs (145 atoms): 132 to 308 s each on 8 vCPUs (AMD EPYC 9755).", "single points in HSE06, then DD-PBE0, with the search for lower states, in our DFT code, 8 runs (145 atoms): 26 to 69 s each on one H100.", "relaxations of the film with the guest taken out, in r²SCAN at the searches' cutoff, in our DFT code, 3 runs (144 atoms): 310 to 474 s each on 4 vCPUs (AMD EPYC 9755).", "bands that could complete a lower chain, in r²SCAN at the searches' cutoff, in our DFT code (145 atoms): 83 s on one H100."]}